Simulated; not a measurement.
{"formula": "Mg3CdTe4", "space_group": "P-43m", "property": "a dopant's or impurity's charge states, levels and formation energy", "of": {"defect": "Sr on Mg's site"}, "series": ["Guests on Mg's site in Mg3CdTe4 (P-43m)", "Sr on Mg's site in different crystals"], "results": {"r²SCAN+rVV10": {"method": {"name": "r²SCAN+rVV10 supercell at one k-point, searched from several starting structures in PBEsol, corrected for its size, and set against HSE06's band edges", "program": "VASP 6.6.1 for the supercells and the alignment of the band edges, and our DFT code for the host's permittivities, gap in HSE06 and competing phases, with our own scripts for the search, the relaxations and the size correction", "known_error": "As it's run here, against 16 measured levels of s and p elements on a site (12 in Si or Ge), this method was 0.09 eV off on average, or 7% of the gap (34% at worst), where guessing mid-gap is 31% off. That passed our mark. It gave no value for 2 more. The tests of the method as it's run here weren't blind: the calculation, and our rules for which values count, were refined after results on those cases had been seen, though nothing was fitted to them. Formation energies were checked only for 8 interstitial 3d metals in Si, and were 0.43 eV (16%) from measured ones on average, and mostly too low.", "formation_energies": "They are VASP's, and aren't shifted to our DFT code's, since no repeat in that code gave one. Only one of the host's elements is set by our DFT code's formation energy of the host. VASP's PAW files here are lighter, and on 247 binary compounds such files' formation energies differed from our DFT code's by 2% on average, but by up to 0.6 eV an ion in oxides."}, "values": {"stable_charges": null, "transition_levels": null, "formation_energy_with_fermi_level_at_valence_band_top_eV": null, "formation_energy_with_fermi_level_in_mid_gap_eV": null}}, "HSE06": {"method": {"name": "HSE06 supercell at one k-point, with the atoms relaxed from where r²SCAN+rVV10 left them after a search in PBEsol, and corrected for its size", "program": "Our DFT code, after the semilocal runs in VASP 6.6.1, with our own scripts for the search, the relaxations and the size correction", "known_error": "As it's run here, against 18 measured levels of s and p elements on a site (13 in Si or Ge), this method was 0.08 eV off on average, or 9% of the gap (36% at worst), and mostly too high, where guessing mid-gap is 32% off. That passed our mark. The tests of the method as it's run here weren't blind: the calculation, and our rules for which values count, were refined after results on those cases had been seen, though nothing was fitted to them."}, "values": {"stable_charges": null, "transition_levels": null}}, "DD-RSH-CAM": {"method": {"name": "DD-RSH-CAM supercell at one k-point, with the atoms relaxed from where r²SCAN+rVV10 left them after a search in PBEsol, and corrected for its size", "program": "Our DFT code, after the semilocal runs in VASP 6.6.1, with our own scripts for the search, the relaxations and the size correction", "known_error": "As it's run here, against 16 measured levels of s and p elements on a site (13 in Si or Ge), this method was 0.10 eV off on average, or 10% of the gap (42% at worst), and mostly too high, where guessing mid-gap is 31% off. That passed our mark. It gave no value for 2 more. The tests of the method as it's run here weren't blind: the calculation, and our rules for which values count, were refined after results on those cases had been seen, though nothing was fitted to them."}, "values": {"stable_charges": null, "transition_levels": null}}}, "agreement": "No functional gave this defect settled charges or levels, so there are none to compare.", "explaining_quantities": {"about": "These are for the first supercell, and the charges that came out stable, except those whose energy is only an estimate. Each functional relaxes from the last one's structure, and stops once it's predicted to gain under 8 meV more (16 in r²SCAN, after its first step), so distances may be a few hundredths of an Å off its own minimum, or still the last one's. One k-point can split bonds that should be equal, by as much as 6% for a soft centre in a narrow gap, and so a splitting of that size doesn't show a real distortion. A guest's move off its site may be false too. Orbitals are Kohn–Sham ones at the supercell's one k-point, which misses the band edges, and count from that functional's own valence-band top with no correction for the cell's charge, so they aren't transition levels. The nearest atoms needn't all be bonded.", "host_band_edges_on_r²SCAN+rVV10's_structure_with_the_mean_potentials_aligned": {"r²SCAN+rVV10": {"valence_band_top_eV": 0.0, "conduction_band_bottom_eV": 2.4}, "HSE06": {"valence_band_top_eV": -0.29, "conduction_band_bottom_eV": 2.46}}, "r²SCAN+rVV10": {"moments_and_shares": "within VASP's atomic spheres", "nearest_atoms_of_the_replaced_atom_Å": {"Te": [2.79, 2.78, 2.79, 2.79]}, "by_charge": {"+1": {"is_settled": false, "nearest_atoms_Å": {"Te": [3.14, 3.14, 3.16, 3.23]}, "guest_off_its_site_Å": 0.35, "largest_move_of_a_host_atom_Å": 0.79, "percent_of_the_trapped_carrier_on_the_guest": 6}, "0": {"is_settled": false, "no_atom_moved_in_this_functional": true, "nearest_atoms_Å": {"Te": [3.12, 3.12, 3.12, 3.12]}, "guest_off_its_site_Å": 0.04, "largest_move_of_a_host_atom_Å": 0.36, "the_cell's_moment_μB": 0, "highest_filled_orbital": {"eV": -0.21, "percent_on_the_guest": 4}, "lowest_empty_orbital": {"eV": 3.11, "percent_on_the_guest": 0}}}}, "HSE06": {"moments_and_shares": "Hirshfeld's and Voronoi's, in our DFT code", "nearest_atoms_of_the_replaced_atom_Å": {"Te": [2.79, 2.78, 2.79, 2.79]}, "by_charge": {"0": {"is_settled": false, "no_atom_moved_in_this_functional": true, "nearest_atoms_Å": {"Te": [3.12, 3.12, 3.12, 3.12]}, "guest_off_its_site_Å": 0.04, "largest_move_of_a_host_atom_Å": 0.36, "the_cell's_moment_μB": 0, "highest_filled_orbital": {"eV": -0.24, "percent_on_the_guest": 3}, "lowest_empty_orbital": {"eV": 3.56, "percent_on_the_guest": 1}}}}, "DD-RSH-CAM": {"moments_and_shares": "Hirshfeld's and Voronoi's, in our DFT code", "nearest_atoms_of_the_replaced_atom_Å": {"Te": [2.78, 2.78, 2.78, 2.78]}, "by_charge": {"+1": {"is_settled": false, "no_atom_moved_in_this_functional": true, "nearest_atoms_Å": {"Te": [3.14, 3.14, 3.15, 3.23]}, "guest_off_its_site_Å": 0.35, "largest_move_of_a_host_atom_Å": 0.79, "the_cell's_moment_μB": 1, "moment_on_the_guest_μB": 0.06, "highest_filled_orbital": {"eV": -0.25, "percent_on_the_guest": 3}, "lowest_empty_orbital": {"eV": 0.62, "percent_on_the_guest": 6}}, "0": {"is_settled": false, "nearest_atoms_Å": {"Te": [3.14, 3.14, 3.14, 3.14]}, "guest_off_its_site_Å": 0.03, "largest_move_of_a_host_atom_Å": 0.38, "the_cell's_moment_μB": 0, "highest_filled_orbital": {"eV": -0.24, "percent_on_the_guest": 3}, "lowest_empty_orbital": {"eV": 4.19, "percent_on_the_guest": 0}}}}}, "structure": {"host": {"relaxed_in": "r²SCAN+rVV10", "relaxed_by": "our DFT code", "cell": {"a": 6.458}, "sites": [["Mg", "3c", 0, 0.5, 0.5], ["Cd", "1a", 0, 0, 0], ["Te", "4e", 0.2529, 0.2529, 0.2529]], "starting_structure": "an ordered model of a disordered alloy, made by putting other elements into a structure from the Materials Project or the Crystallography Open Database and relaxing it with the learned potential PET-OMat"}, "defect_in_r²SCAN+rVV10": {"supercell_vectors_Å": [[6.458, -6.458, 6.458], [6.458, -6.458, -6.458], [6.458, 12.917, 0.0]], "the_16_nearest_atoms_from_the_guest_by_charge_Å": {"+1, not settled": [["Te", -1.94, -1.96, 1.51], ["Te", -1.92, 1.51, -1.97], ["Te", 1.58, -1.92, -1.94], ["Te", 1.95, 1.83, 1.81], ["Cd", -0.28, 3.13, 3.13], ["Mg", 3.25, 3.16, -0.33], ["Mg", 3.26, -0.31, 3.15], ["Mg", -3.47, 3.02, -0.26], ["Mg", -3.47, -0.26, 3.06], ["Cd", -0.16, 3.03, -3.53], ["Cd", -0.18, -3.53, 3.05], ["Mg", 3.08, -3.5, -0.25], ["Mg", 3.1, -0.25, -3.52], ["Mg", -3.41, -3.49, -0.23], ["Mg", -3.42, -0.23, -3.51], ["Cd", -0.16, -3.5, -3.5]], "0, not settled": [["Te", 1.87, 1.77, 1.77], ["Te", -1.84, -1.81, 1.75], ["Te", -1.83, 1.75, -1.82], ["Te", 1.81, -1.79, -1.81], ["Cd", 0.01, 3.26, 3.27], ["Mg", -3.3, 3.25, -0.04], ["Mg", -3.29, -0.05, 3.28], ["Mg", 3.3, -3.29, -0.04], ["Mg", 3.31, 3.28, -0.02], ["Cd", -0.01, -3.32, 3.27], ["Cd", 0.01, 3.26, -3.33], ["Mg", 3.31, -0.01, 3.29], ["Mg", -3.29, -3.33, -0.02], ["Mg", -3.29, -0.02, -3.33], ["Mg", 3.3, -0.03, -3.33], ["Cd", 0.01, -3.32, -3.33]]}}}, "notes": {"on all the methods": ["Charges from +2 to −2 were calculated, in a supercell of 48 atoms whose images lie 11.2 Å apart. There, at one mean-value k-point, away from Γ, VASP relaxed 15 defect structures with PBEsol, and then, with r²SCAN+rVV10, the best at each charge that the defect held. A relaxation stops, often at its first step in the second functional, once it is predicted to gain under 4 meV more in the first or 8 meV in the second (16 after its first step), and that gain is counted. One that runs out of steps may have up to 50 meV left. The size correction (after Kumagai and Oba) uses a static permittivity of 7.9.", "An electron that might trap itself beside it wasn't sought.", "Every value leaves out spin–orbit coupling, which in r²SCAN+rVV10 narrows the host's gap by 0.26 eV (11%).", "The host was relaxed with its symmetry kept. On a coarser k-mesh that both codes took, VASP's gap with the supercell's PAW files differs from our DFT code's in HSE06 by −0.081 eV (−3.0%), and in DD-RSH-CAM by −0.085 eV (−2.5%). The conduction-band bottom is set by our DFT code's gap, so depths below it from VASP's cells would change by as much against VASP's own.", "DD-RSH-CAM's share of exact exchange comes from the electronic permittivity in r²SCAN, and wasn't made self-consistent. Fitted to the screening in the random-phase approximation on r²SCAN's bands, its inverse range is 1.11 Å⁻¹.", "The search can miss a lower structure. In the quickest 59 settled defects of a random sample, twelve further random starting structures at each charge that they held lowered the least energy at some Fermi level by over 0.1 eV in 8, in r²SCAN's first supercell, and by up to 1.3 eV (26% of that gap). This record's search had no such random structures.", "To scale any error here, 0.1 eV is 3.6% of this crystal's gap in HSE06. The tests and other runs of ours that the methods' notes cite mostly used earlier builds of the programs."], "on r²SCAN+rVV10": ["The band edges are HSE06's, by our DFT code, 2.8 eV apart, with the top placed by VASP. Aligned by the mean electrostatic potential, HSE06's valence-band top lies 0.29 eV below r²SCAN+rVV10's, and its conduction-band bottom 0.06 eV above r²SCAN+rVV10's, whose gap is 2.40 eV with the supercell's settings. Unless it is said below, a deep level stays put while those edges move, so its depth changes by that edge's shift.", "The defect's levels aren't settled, since at a charge of +2 a rearrangement reached the far half of the cell. Started from the same rearrangement, the perfect supercell gains nothing that matters in PBEsol, so the rearrangement is the defect's own, and reaches too far for this cell.", "The study goes on without counting those runs of the defect, so none of the numbers below is settled. That leaves no calculated state at a charge of +2, though one there may be stable. It may lie far lower, so any formation energy below may be far too high, and any charge beyond those that were calculated is a guess. As the Fermi level rises through the gap, the defect's charge goes from +1 to 0. (+1/0) lies 0.07 eV above the valence-band top and 2.69 eV below the conduction-band bottom: its hole traps itself on a single Te (one with 1 Cd, 2 Mg and 1 Sr neighbours). That comes from the closed shell's own orbital, counted from the band edge, which avoids the self-interaction that spreads such a carrier. This level moves with that edge, so HSE06's shift is no part of its depth. In our tests a carrier that spreads this far over its neighbours came out 0.2 to 0.3 eV too deep in a cell of the usual size. This study doesn't try the perfect crystal, which may trap a hole as deeply by itself.", "At a charge of 0, it has 4 Te at 3.12 Å, where Mg had 4 Te at 2.79 Å. At a charge of +1 the defect has the trapped hole. 48% of its orbital is on one Te, with 18% in all on two more Te and 6% on one Sr nearby. The first Te's 2 bonds to Mg, of 2.75 Å, lengthen by 0.09 Å, its bond to Cd, of 2.82 Å, lengthens by 0.08 Å, and its bond to Sr, of 3.12 Å, lengthens by 0.11 Å. The Te moves 0.33 Å relative to those neighbours.", "Formation energy, not settled: 1.21 eV with the Fermi level in mid-gap (1.15 eV at the valence-band top and 1.21 eV at the conduction-band bottom), under the conditions of growth that favour the defect most, with chemical potentials, counted from the elements at 0 K, of −3.01 eV for Sr and −1.02 eV for Mg, in equilibrium with solid MgTe from the Materials Project and solid SrTe from the Materials Project. These energies put the crystal 1 meV per atom above its competing phases of other formulas, which is within the functional's error, so it is taken as level with them, which narrows the chemical potentials' range or fixes them.", "At a charge of +2 at least one starting structure didn't settle, or moved atoms too far out for this cell, and is left out.", "These further numbers aren't settled. A state at a charge of +2 isn't counted, since a rearrangement reached the far half of the cell. If it is counted, then by r²SCAN+rVV10's own states, at +2 and 0, without the trapped one, the uncounted state at a charge of +2 misses being stable by 0.08 eV. The distortion that traps the hole costs 0.27 eV, so that its light would peak at 2.42 eV.", "The chemical potentials rest on energies at 0 K in r²SCAN+rVV10, by our DFT code, of the elements, the host and any competing phases, each relaxed within its symmetry and searched for lower magnetic states in small cells. Those phases were picked from lists of known and predicted crystals by earlier calculations and learned potentials' estimates, so one may have been missed. Unmeasured cells that seem to be only the host with a little of the guest weren't counted.", "The formation energy depends only on the difference between the two chemical potentials, and other pairs may give the same.", "Only the nearest neighbours are listed, so longer bonds may be left out."], "on HSE06": ["The defect's levels aren't settled, since at a charge of +2 a rearrangement reached the far half of the cell. Started from the same rearrangement, the perfect supercell gains nothing that matters in PBEsol, so the rearrangement is the defect's own, and reaches too far for this cell. The study goes on without counting those runs of the defect, so none of the numbers below is settled. That leaves no calculated state at a charge of +2, though one there may be stable. It may lie far lower, so any formation energy below may be far too high, and any charge beyond those that were calculated is a guess.", "Our DFT code then relaxed the perfect cell and three of the defect's structures in HSE06, on the same lattice but without dispersion forces. The perfect cell's atoms hardly moved. The valence-band top and the gap of 2.75 eV are HSE06's by our DFT code for the crystal's own cell, whose atoms were relaxed likewise, but on a k-mesh and with its symmetry kept. That hardly changed the gap.", "At each structure's end our DFT code searched for a lower electronic state, with the net spin free. The atoms were held in that search, so it can miss a state that is lower only once they have moved. For the states that count it found none more than 0.03 eV lower.", "The states that are counted give no level in the gap.", "Counting from the valence-band top, the study from r²SCAN+rVV10's energies, in the same gap, has (+1/0) at 0.07 eV. That study's energy at a charge of +1 isn't plain r²SCAN's, whose self-interaction tends to spread a carrier. The trapped hole's energy is taken from its orbital, as calculated in the same structure without that carrier.", "At a charge of 0, it has 4 Te at 3.12 Å, where Mg had 4 Te at 2.79 Å.", "The defect's own relaxation in HSE06 gained 0.00 eV at +1 and 0.00 eV at 0.", "At a charge of +2 at least one starting structure didn't settle, or moved atoms too far out for this cell, and is left out.", "These further numbers aren't settled. A state at a charge of +2 isn't counted, since a rearrangement reached the far half of the cell before the hybrid's own relaxation. If it is counted, then by HSE06's own states, at +2, +1 and 0, the uncounted state at a charge of +2 misses being stable by 0.03 eV.", "Only the nearest neighbours are listed, so longer bonds may be left out."], "on DD-RSH-CAM": ["The defect's levels aren't settled, since at a charge of +2 a rearrangement reached the far half of the cell. Started from the same rearrangement, the perfect supercell gains nothing that matters in PBEsol, so the rearrangement is the defect's own, and reaches too far for this cell. The study goes on without counting those runs of the defect, so none of the numbers below is settled. That leaves no calculated state at a charge of +2, though one there may be stable. It may lie far lower, so any formation energy below may be far too high, and any charge beyond those that were calculated is a guess.", "Our DFT code then relaxed the perfect cell and three of the defect's structures in DD-RSH-CAM, on the same lattice but without dispersion forces. The perfect cell's atoms moved by up to 0.01 Å, which gained 0.00 eV, and the defect's structures were given the same moves beforehand. The valence-band top and the gap of 3.36 eV are DD-RSH-CAM's by our DFT code for the crystal's own cell, whose atoms were relaxed likewise, but on a k-mesh and with its symmetry kept. That narrowed the gap by 0.01 eV. DD-RSH-CAM's share of exact exchange falls from 100% at short range to 18% at long range, which is the inverse of the crystal's electronic permittivity, and is half way between at 0.4 Å.", "At each structure's end our DFT code searched for a lower electronic state, with the net spin free. The atoms were held in that search, so it can miss a state that is lower only once they have moved. For the states that count it found none more than 0.03 eV lower.", "Its levels in DD-RSH-CAM aren't settled, since at a charge of +1 a carrier has a wide orbital, which in so small a cell gains up to 0.3 eV too much by exchange with itself.", "Counting from the valence-band top, the study from r²SCAN+rVV10's energies, in HSE06's gap of 2.8 eV, has (+1/0) at 0.07 eV. That puts (+1/0) 2.69 eV below HSE06's conduction-band bottom. That study's energy at a charge of +1 isn't plain r²SCAN's, whose self-interaction tends to spread a carrier. The trapped hole's energy is taken from its orbital, as calculated in the same structure without that carrier.", "These further numbers aren't settled. A state at a charge of +2 isn't counted, since a rearrangement reached the far half of the cell before the hybrid's own relaxation. If it is counted, then by DD-RSH-CAM's own states, at +2, +1 and 0, the metastable (+1/0) lies 0.02 eV above the valence-band top, and (+2/0) lies 0.24 eV above the valence-band top. The energy of so spread a hole depends on the cell. At its one k-point, the perfect crystal's highest filled level lies 0.29 eV below the valence-band top, and the hole gains up to 0.28 eV by exchange with itself."]}, "run_times": ["HSE06 single point, with a search for lower states, in our DFT code (48 atoms): 160 s on 8 vCPUs (AMD EPYC).", "HSE06 relaxation, with a search for lower states, in our DFT code, 4 runs (48 atoms): 78 to 502 s each on 8 vCPUs (AMD EPYC, Intel Xeon).", "HSE06 band edges of the host in our DFT code (8 atoms): 6 s on 16 vCPUs (AMD EPYC).", "HSE06 relaxation of the host's own cell in our DFT code (8 atoms): 12 s on 8 vCPUs (Intel Xeon).", "HSE06 band edges of the host in our DFT code (8 atoms): 13 s on 8 vCPUs (Intel Xeon).", "DD-RSH-CAM single point, with a search for lower states, in our DFT code (48 atoms): 216 s on 8 vCPUs (AMD EPYC).", "DD-RSH-CAM relaxation, with a search for lower states, in our DFT code, 4 runs (48 atoms): 153 to 712 s each on 8 vCPUs (AMD EPYC, Intel Xeon).", "DD-RSH-CAM band edges of the host in our DFT code (8 atoms): 9 s on 16 vCPUs (AMD EPYC).", "DD-RSH-CAM relaxation of the host's own cell in our DFT code (8 atoms): 51 s on 8 vCPUs (Intel Xeon).", "DD-RSH-CAM band edges of the host in our DFT code (8 atoms): 52 s on 8 vCPUs (Intel Xeon)."]}